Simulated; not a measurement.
{"formula": "Ca3AgIn12", "space_group": "P4/mmm", "property": "electric field gradients and quadrupole couplings", "method": {"name": "r²SCAN", "program": "dft", "known_error": "In our tests on 74 crystals, 83 quadrupole couplings of various elements lay typically 10% from the measured ones, and within 25% four times in five, though small ones can be far off."}, "notes": ["The gradients are for atoms at rest. Vzz is the tensor's principal value of largest size. A coupling is the size of eQVzz/h, for the isotope's tabulated quadrupole moment Q (Stone, IAEA, INDC(NDS)-0833, 2021). A site's number counts its element's sites in the structure's order.", "Spin–orbit coupling is left out, which can move the gradients at and beside In. In our tests it moved some heavy elements' by next to nothing, and Bi's in Bi₂Se₃ by over half."], "caution": "Some of these results are doubtful; see the notes after them.", "structure": {"cell": {"a": 4.645, "c": 18.631}, "sites": [["Ca", "1a", 0, 0, 0], ["Ca", "2g", 0, 0, 0.2572], ["Ag", "1b", 0, 0, 0.5], ["In", "1c", 0.5, 0.5, 0], ["In", "1d", 0.5, 0.5, 0.5], ["In", "2h", 0.5, 0.5, 0.2498], ["In", "4i", 0, 0.5, 0.128], ["In", "4i", 0, 0.5, 0.3863]], "relaxed_in": "r²SCAN", "starting_structure": "a calculated one from the Alexandria database"}, "values": {"sites": {"Ca1": {"Vzz_1e21_V_per_m2": 0.01}, "Ca2": {"Vzz_1e21_V_per_m2": 0.31, "asymmetry": 0.0, "isotope": "43Ca", "quadrupole_coupling_size_MHz": 0.309, "highest_NQR_line_MHz": 0.066}, "Ag": {"Vzz_1e21_V_per_m2": null}, "In1": {"Vzz_1e21_V_per_m2": 7.7, "asymmetry": 0.0, "Vzz_axis": "along c", "isotope": "115In", "quadrupole_coupling_size_MHz": 144, "highest_NQR_line_MHz": 24.0}, "In2": {"Vzz_1e21_V_per_m2": -5.53, "asymmetry": 0.0, "Vzz_axis": "along c", "isotope": "115In", "quadrupole_coupling_size_MHz": 103, "highest_NQR_line_MHz": 17.2}, "In3": {"Vzz_1e21_V_per_m2": 6.81, "asymmetry": 0.0, "Vzz_axis": "along c", "isotope": "115In", "quadrupole_coupling_size_MHz": 127, "highest_NQR_line_MHz": 21.2}, "In4": {"Vzz_1e21_V_per_m2": 6.05, "asymmetry": 0.57, "Vzz_axis": "at right angles to c", "isotope": "115In", "quadrupole_coupling_size_MHz": 113, "highest_NQR_line_MHz": 18.3}, "In5": {"Vzz_1e21_V_per_m2": 2.47, "asymmetry": 0.19, "Vzz_axis": "at right angles to c", "isotope": "115In", "quadrupole_coupling_size_MHz": 46.2, "highest_NQR_line_MHz": 7.68}}}, "ground_state": {"method": "r²SCAN", "program": "dft", "energy_above_hull_meV_per_atom": 49, "magnetic_order": "none"}, "notes_on_the_results": {"notes": ["In 10²¹ V/m², Vzz comes out as −0.34 (asymmetry 0.00) at Ag. That isn't given as a value, since it changes much with the k-points.", "At In3, a coarser mesh of k-points changes the gradient by 9%.", "At In4, a coarser mesh of k-points changes the gradient by 7%.", "At In5, a coarser mesh of k-points changes the gradient by 19%.", "By Löwdin's projections, In1's p orbital along the axis of Vzz holds 0.55 electrons, and the two across it 0.70 each on average; In3's p orbital along the axis of Vzz holds 0.56 electrons, and the two across it 0.70 each on average; In4's p orbital along the axis of Vzz holds 0.58 electrons, and the two across it 0.72 each on average. These counts move charge from anions to cations, so they compare only between sites with like neighbours, and to about 0.03 electron. In our tests an imbalance of under 0.2 electron followed the gradient poorly.", "At Ca1 and Ca2, a coarser mesh of k-points may change the gradient by up to a quarter, or by 0.04 × 10²¹ V/m² where it is small.", "At Ca1 the asymmetry comes out as 0.00, and 43Ca's coupling and highest NQR line as 0.014 and 0.003 MHz. Only Vzz is given as a value, and it shows only that the gradient is near zero, since in a metal so small a one may be mostly the k-mesh's noise."]}, "run_times": {"this_property": ["r²SCAN single point with electric field gradients, 2 runs (16 atoms): 11 s (256 k-points) and 12 s (484 k-points) on 16 vCPUs (Intel Xeon).", "r²SCAN single point (16 atoms, 588 k-points): 27 s on 16 vCPUs (Intel Xeon).", "Together these used 13 vCPU-minutes."]}}